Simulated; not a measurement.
{"step": "NH2NH* → NH2N* + H*", "face": "Ir(211)", "about": "Part of a network of reactions for the thermal atomic layer deposition of Ir on itself. The slab was cut from the crystal at rev-vdW-DF2's lattice (a = 3.859 Å), and is 8.5 Å thick, with its lowest 50% of atoms held. It has (111) terraces three atoms wide, between (100) steps. In rev-vdW-DF2's tests of this slab with Cl, CO and an adatom, a finer k-mesh than the energies' moved an energy of adsorption by up to 0.008 eV (0.4%), a wider cell (where the site was the same) by 0.009 eV (0.5%), and more held layers by 0.02 eV (1.2%), where the percentages are of those energies' mean size.", "method": "Plane-wave PAW DFT in our DFT code. rev-vdW-DF2 made the structures and vibrations, from starts that learned potentials proposed, and r²SCAN+rVV10, optB88-vdW and RPBE are single points on those structures. optB88-vdW is close kin to rev-vdW-DF2, so their agreement shows little, and RPBE has no dispersion, so it binds large fragments too weakly. A star marks what is adsorbed. Each fragment is alone in its cell on a clean face, where a film that grows is crowded and rough. Energies are electronic, with no zero-point energy unless they say so. The slab is Ir72, with its lowest 36 atoms held, in a cell of 1.09 nm² by 25 Å, with a dipole correction. Its k-mesh is 2×2 shifted for structures and 3×3 shifted for energies, which are extrapolated from a Gaussian smearing of 0.2 eV. Each energy had a search for lower electronic states. rev-vdW-DF2's also tested for a magnet, and the other methods have spin only where it found one. Wavenumbers are with the slab held still, so by the reduced mass the stretch of a bond to one of its atoms is too low, by up to about half where that atom is much the lighter. Reactants and products are each at their lowest found, and apart, from runs that aren't among those timed here. Atoms count as bonded within 1.22 times the sum of their covalent radii plus 0.1 Å, and hollows of different stacking aren't told apart.", "search": "The learned potential PET-MAD began 18 scans and 40 guesses with the bonds half made, and refined the lowest, which it also tried at 24 other places. Another learned potential climbed from 32 copies of the lowest tops. DFT tried 4 of the lowest paths, and a lower one may exist. Moves between sites and conformers are taken to be faster than the step. One calculator jumped between all these structures, which is the likely cause of any warning on its trajectory's energy.", "known_errors": ["Against 15 barriers of small molecules on Ru, Rh, Ir and NiAl, derived from measurements (three are those of functionals that match molecular beams, one of them RPBE), the mean absolute error was 0.41 eV (46% of the mean size) in rev-vdW-DF2, 0.50 (55%) in r²SCAN+rVV10, 0.35 (39%) in optB88-vdW and 0.16 (18%) in RPBE. On average rev-vdW-DF2 put the 7 from the gas 0.56 eV (77%) too low, the 5 splittings on the surface 0.29 eV (31%) too low and the 3 recombinations 0.28 eV (22%) too high. In rev-vdW-DF2, 29 differences between them of over 0.2 eV (0.87 on average) were 58% off, and 86% had the right sign. So rev-vdW-DF2 missed our pass mark (0.2 eV and 25%, with differences under 50% off and 85% right in sign). RPBE met it. Trends between faces are barely tested. No measured case had a halogen, a precursor or a large ligand, or was on Mo or a silicide.", "A random 162 steps were searched again on PET-MAD alone, about three times as hard and from another seed. In rev-vdW-DF2 its top was over 0.1 eV lower (about 14% of a typical barrier) in 24, and that much higher in 11. Only 10 of the lower ones were converged saddles that lead to the products, and those were at most 0.5 eV lower.", "As a test of the program alone, VASP made r²SCAN+rVV10 single points on the same structures for 1099 steps of smaller fragments without spin. Its barriers differed from our DFT code's by a mean 0.004 eV (0.6% of their mean size), and by at most 0.03."], "outcome": "The top is a saddle that was converged on DFT's forces, with a negative curvature along its mode. DFT relaxations from its two sides gave the structures before and after it. Those could stop at 0.05 eV/Å, so either may be a shelf and no true minimum.", "top_above_the_reactants_eV": {"rev-vdW-DF2": 1.16, "r²SCAN+rVV10": 1.17, "optB88-vdW": 1.22, "RPBE": 1.11, "range": "0.11 eV, 9% of their mean size (0.06 eV without RPBE)"}, "reaction_energy_eV": {"rev-vdW-DF2": -0.36, "r²SCAN+rVV10": -0.37, "optB88-vdW": -0.35, "RPBE": -0.53, "range": "0.18 eV, 45% of their mean size (0.02 eV without RPBE)", "signs": "agree"}, "rates": {"about": "By transition-state theory, at kT/h over the highest in free energy of the top and the two sides, with no tunnelling, diffusion or count of equivalent paths. Where two fragments meet, a constant is per site, and is to be multiplied by both coverages. The adsorbate's atoms vibrate harmonically on a rigid slab, with imaginary modes and those under 50 cm⁻¹ raised to that, which understates the entropy of what is loosely bound.", "°C": [200, 300, 400], "forward": {"rev-vdW-DF2_zero_point_change_to_the_top_eV": -0.23, "rev-vdW-DF2_prefactor_over_the_top_at_300_°C_per_s": "2.4e+13", "log10_rate_constant_per_s": {"rev-vdW-DF2": [3.4, 5.2, 6.5], "r²SCAN+rVV10": [3.3, 5.2, 6.5], "optB88-vdW": [2.8, 4.7, 6.1], "RPBE": [3.9, 5.7, 6.9], "range": [1.1, 1.0, 0.8], "range_without_RPBE": [0.6, 0.5, 0.4]}}, "backward": {"rev-vdW-DF2_zero_point_change_to_the_top_eV": -0.05, "rev-vdW-DF2_prefactor_over_the_top_at_300_°C_per_s": "2.2e+12", "log10_rate_constant_per_s": {"rev-vdW-DF2": [-3.4, -0.6, 1.3], "r²SCAN+rVV10": [-3.5, -0.7, 1.2], "optB88-vdW": [-3.9, -1.1, 0.9], "RPBE": [-4.7, -1.7, 0.4], "range": [1.3, 1.1, 0.9], "range_without_RPBE": [0.5, 0.5, 0.4]}}}, "in_rev-vdW-DF2": {"apart": {"NH2NH*": "N to 2 Ir; N to 1 Ir", "H*": "H to 2 Ir", "NH2N*": "N to 2 Ir"}, "along_the_path": {"before": {"eV_against_the_top_on_the_structures_mesh": -0.94, "parting_N1–H2_Å": 1.03, "bonded": "N to 2 Ir; N to 1 Ir"}, "top": {"eV_against_the_top_on_the_structures_mesh": 0.0, "parting_N1–H2_Å": 1.42, "bonded": "N to 2 Ir; H to 1 Ir; N to 1 Ir"}, "after": {"eV_against_the_top_on_the_structures_mesh": -0.7, "parting_N1–H2_Å": 2.55, "bonded": "N to 2 Ir; H to 2 Ir; N to 1 Ir"}}, "at_the_top": {"bonds_to_the_slab_Å": {"N1–Ir(s)": [2.01, 2.13], "H2–Ir(s)": [1.9], "N3–Ir(s)": [2.14]}, "own_bonds_Å": {"N1–N3": 1.42, "N3–H4": 1.03, "N3–H5": 1.03}, "bader_charge_e": -0.18, "bader_charges_e": {"N1": -0.55, "H2": 0.21, "N3": -0.67, "H4": 0.41, "H5": 0.42}, "work_function_eV": {"clean": 5.53, "with_it": 4.56}, "d_band_centre_of_the_bonded_atoms_when_clean_eV": -2.01, "largest_move_of_a_slab_atom_Å": 0.15, "wavenumbers_cm-1": "1332i 116 232 339 356 445 656 751 830 976 1024 1154 1539 3304 3420", "structure_Å": "N1 0.00 0.00 1.20; H2 1.16 0.28 0.43; N3 0.15 -1.11 2.08; H4 0.90 -0.99 2.76; H5 -0.74 -1.43 2.48; Ir(s) -1.67 0.19 0.09; Ir(s) 0.61 -1.70 0.07; Ir(s) 1.97 0.19 -1.29"}}, "run_times": ["a search for a fragment's poses with the learned potential PET-MAD (77 atoms): 147 s on 16 vCPUs (Intel Xeon).", "a search for a step's saddles with the learned potential PET-MAD (77 atoms): 667 s on 16 vCPUs (AMD EPYC).", "rev-vdW-DF2 search for a saddle and its ends in our DFT code, with the learned potential PET-MAD choosing the steps, 2 runs (77 atoms): 842 to 872 s each on 16 vCPUs (AMD EPYC, Intel Xeon).", "rev-vdW-DF2 relaxation of a slab in our DFT code (72 atoms): 37 s on 16 vCPUs (AMD EPYC).", "rev-vdW-DF2 single point on a slab in our DFT code, with a search for lower electronic states, 3 runs (72 to 77 atoms): 23 to 327 s each on 16 vCPUs (AMD EPYC).", "r²SCAN+rVV10 single point on a slab in our DFT code, with a search for lower electronic states, 2 runs (72 to 77 atoms): 120 to 335 s each on 16 vCPUs (AMD EPYC, Intel Xeon).", "optB88-vdW single point on a slab in our DFT code, with a search for lower electronic states, 2 runs (72 to 77 atoms): 48 to 53 s each on 16 vCPUs (AMD EPYC).", "RPBE single point on a slab in our DFT code, with a search for lower electronic states, 2 runs (72 to 77 atoms): 37 to 40 s each on 16 vCPUs (AMD EPYC, Intel Xeon).", "searches for saddles and their ends with a learned potential, and not DFT (77 atoms): 18 s on one shared H100.", "rev-vdW-DF2 force constants of an adsorbate by finite differences in our DFT code (77 atoms): 1,339 s on 16 vCPUs (Intel Xeon)."]}